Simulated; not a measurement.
{"formula": "Cr2S2ICl", "space_group": "Pmm2", "property": "magnetic ordering temperature, exchange couplings and magnons", "method": {"name": "r²SCAN+rVV10 fit to collinear orders' energies, with a classical Monte Carlo", "program": "The DFT code and UppASD 6.0.2", "known_error": "On insulators in our tests, it came within a quarter of the measured ordering temperature for 8 of 17, and was mostly too high."}, "notes": ["These values belong to the calculated collinear order, which may well not be the real one, and another order would have others.", "The couplings are from the energies of collinear orders, with the relaxed crystal held. 23 runs were made, in cells of up to 24 atoms. The k-meshes have 120 to 432 points.", "The Curie–Weiss temperature is much rougher than an ordering temperature, and can have the wrong sign where couplings compete.", "A coupling's neighbours are the number of such pairs that an atom of its first site has, on average.", "With the same couplings, quantum spins S would have mean-field and Curie–Weiss temperatures (S + 1)/S times as large as these classical ones.", "For Cr, Mn, Fe and Ni, r²SCAN's couplings are about 1.2 to 2.2 times too strong (judging by Alaei et al., arXiv:2504.15764). Classical spins order too low, which partly hides that in the temperature.", "An element's sites are numbered as they come in the structure.", "The values leave out spin–orbit coupling.", "The remaining notes are on the crystal's structure and ground state.", "Without a U, the gap in r²SCAN+rVV10 of a compound with moments on an open d shell can be several times too narrow.", "With spin–orbit coupling a gap in r²SCAN+rVV10 is usually too narrow, so it needn't be nearer the real one than the gap without.", "r²SCAN+rVV10 can choose the wrong magnetic order, or give one to a crystal that really has none."], "caution": "Some of these results are doubtful; see the notes after them.", "values": {"curie_temperature_K": 166, "mean_field_temperature_K": 326, "curie_weiss_temperature_K": 323, "model_keeps_the_order": true, "magnon_bandwidth_meV": 90, "spin_wave_stiffness_meV_Å2": 44, "exchange_stiffness_pJ_per_m": 0.78, "mean_spins_with_what_they_induce_μB": {"Cr1": 3.0, "Cr2": 3.0}, "chief_couplings": [{"pair": "Cr1–Cr1", "distance_Å": 3.56, "neighbours": 2, "J_meV": 13.3}, {"pair": "Cr1–Cr1", "distance_Å": 4.74, "neighbours": 2, "J_meV": 7.3}, {"pair": "Cr1–Cr1", "distance_Å": 7.12, "neighbours": 2, "J_meV": -1.0}, {"pair": "Cr2–Cr2", "distance_Å": 3.56, "neighbours": 2, "J_meV": 4.4}, {"pair": "Cr2–Cr2", "distance_Å": 4.74, "neighbours": 2, "J_meV": 8.6}, {"pair": "Cr2–Cr2", "distance_Å": 5.93, "neighbours": 4, "J_meV": 0.13}, {"pair": "Cr2–Cr2", "distance_Å": 7.12, "neighbours": 2, "J_meV": -2.1}, {"pair": "Cr1–Cr2", "distance_Å": 3.58, "neighbours": 4, "J_meV": 13.0}, {"pair": "Cr1–Cr2", "distance_Å": 6.18, "neighbours": 4, "J_meV": 0.09}, {"pair": "Cr1–Cr2", "distance_Å": 6.77, "neighbours": 4, "J_meV": 0.06}]}, "structure": {"cell": {"a": 3.562, "b": 4.737, "c": 8.099}, "sites": [["Cr", "1a", 0, 0, 0], ["Cr", "1d", 0.5, 0.5, 0.2487], ["S", "1b", 0, 0.5, 0.0509], ["S", "1c", 0.5, 0, 0.1986], ["I", "1b", 0, 0.5, 0.496], ["Cl", "1c", 0.5, 0, 0.8025]], "relaxed_in": "r²SCAN+rVV10", "starting_structure": "a calculated one, made by putting other elements into a structure from the Materials Project or the Crystallography Open Database and relaxing it with the learned potential PET-OMat"}, "ground_state": {"method": "r²SCAN+rVV10", "program": "dft", "energy_above_hull_meV_per_atom": 16, "magnetic_order": "ferromagnetic", "kind_of_order_is_decided_in_this_method": false}, "notes_on_the_results": {"notes": ["They are fitted to E = −Σ J e·e over pairs of unit vectors, so a positive J favours parallel spins. There are 11 couplings, out to 7.1 Å, which take in those of longer bonds. Of the couplings, 1 is too small to tell from none, and taken as none. The fit misses the energies by 0.11 meV per spin, where those energies span 60 meV per spin.", "All of one atom's couplings add up to: Cr1 +91.9, Cr2 +75.0 meV.", "In the model this order is stable against every small turn, so no spiral, canting or other order lies lower.", "In one direction its order has next to no stiffness, since its layers or chains are hardly coupled or since couplings cancel, and a lone layer or chain of such spins never quite orders. So the Monte Carlo's figure is only an estimate: the temperature at which the order spreads across the finite sample that was simulated, or across one of its layers. Whether and where the real crystal orders would depend on its anisotropy and on quantum fluctuations, which are left out.", "The magnons are from linear spin-wave theory without anisotropy. Their stiffness is the geometric mean of three principal values that run from 4.9 to 220 meV Å².", "The remaining notes are on the crystal's structure and ground state.", "The magnetic order is undecided, since the lowest states are too close to rank with confidence."]}, "run_times": {"this_property": ["r²SCAN+rVV10 single point, 23 runs (spin-polarised): from 34 s (6 atoms, 432 k-points) to 8.1 min (18 atoms, 144 k-points) on 4 vCPUs (Intel Xeon), summing to 46 min.", "UppASD, classical Heisenberg Monte Carlo temperature scan with the model's ground state and spin waves (2 spins and 20 couplings per cell, supercells of some thousands of spins): 34 s on 16 vCPUs (AMD EPYC).", "Together these used 3.2 vCPU-hours."]}}